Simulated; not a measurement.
{"formula": "Cr3Se2S2", "space_group": "C2/m", "property": "Bader charges", "method": {"name": "r²SCAN, with Bader's analysis of the density", "program": "our DFT code", "known_error": "In our tests on over 100 crystals, our DFT code's and VASP's mean charges of an element differed by 0.01 e in the median, and by about 0.3 e at most, in perchlorates, where our DFT code's match a calculation with all the electrons."}, "notes": ["Sites are numbered by element in the order of the structure's list, and are given only where an element's atoms differ by 0.05 e or more.", "A Bader charge is not an oxidation state: in a salt it's usually smaller, and in an alloy it also counts how the atoms share the space.", "Our own script averages the atoms' charges, and gives any maximum of the density on a bond between two like atoms of a non-metal or metalloid to those atoms.", "Electrons between the atoms, as in an electride, count as an atom's unless the density has a maximum there.", "The remaining notes are on the crystal's structure and ground state.", "Without a U, r²SCAN can turn an insulating sulfide or selenide with moments into a metal, as r²SCAN did GaV₄S₈ in our tests, though most such metals had no gap in HSE06 either.", "r²SCAN can give a metal moments that are too large, or that the real one lacks, and can choose the wrong order.", "r²SCAN's large moments on Cr made several metals' volumes over 5% too large in our tests."], "structure": {"cell": {"a": 13.129, "b": 3.61, "c": 6.24, "beta": 116.73}, "sites": [["Cr", "2a", 0, 0, 0], ["Cr", "4i", 0.2637, 0, 0.2377], ["Se", "4i", 0.367, 0, 0.7029], ["S", "4i", 0.1312, 0, 0.8183]], "relaxed_in": "r²SCAN", "starting_structure": "a calculated one from the Alexandria database"}, "values": {"mean_charges_e": {"Cr": 1.28, "Se": -0.93, "S": -0.99}, "charges_of_unlike_sites_e": {"Cr1": 1.23, "Cr2": 1.3}, "mean_basin_volumes_Å3": {"Cr": 10.6, "Se": 26.0, "S": 24.1}}, "ground_state": {"method": "r²SCAN", "program": "our DFT code", "energy_above_hull_meV_per_atom": 0, "magnetic_order": "ferromagnetic"}, "run_times": {"this_property": ["Our DFT code, r²SCAN single point with Bader charges (7 atoms, 768 k-points, spin-polarised): 49 s on 16 vCPUs (AMD EPYC)."]}}